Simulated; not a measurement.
{"material": "amorphous Ge₄₉S₃₇Se₁₄", "nominal_atomic_percent": {"Ge": 49.0, "S": 37.0, "Se": 14.0}, "how_its_cells_were_made": "A learned potential (a NEP) cooled 6 melts of about 100 atoms (starting temperature 1200 K) at 0.7 K/ps, under 0.3 GPa, and another, PET-MAD, annealed them. VASP, in r²SCAN+rVV10 without spin, then relaxed each glass's atoms and volume at 0 K. The melts were cooled under a load, which was chosen to bring six trial glasses near their measured densities. So fast a quench leaves more disorder than a real glass has, and the composition may really crystallise or unmix.", "cell": "Number 3 of 6. One cell's values scatter about the glass's.", "atoms_in_the_cell": {"Ge": 49, "S": 37, "Se": 14}, "structure": {"method": "A learned potential's quench, last relaxed in r²SCAN+rVV10 by our DFT code.", "cubic_cell_side_angstrom": 13.458, "positions_angstrom": {"Ge": [[10.47, 12.75, 4.42], [7.4, 11.93, 0.59], [5.51, 8.74, 3.03], [9.51, 3.63, 2.88], [13.07, 3.89, 9.17], [3.44, 11.79, 13.15], [4.11, 2.42, 8.97], [11.64, 0.73, 11.7], [6.39, 1.24, 7.86], [4.52, 12.1, 8.53], [4.92, 4.84, 6.25], [10.11, 11.0, 8.77], [9.64, 10.1, 11.1], [11.74, 6.14, 8.79], [3.5, 2.15, 1.63], [12.5, 9.71, 6.36], [8.41, 6.45, 3.49], [6.04, 6.62, 7.53], [2.2, 10.39, 9.87], [3.07, 8.36, 12.52], [11.93, 5.98, 6.25], [1.18, 7.2, 9.48], [10.99, 8.93, 0.16], [7.54, 1.06, 0.75], [12.77, 13.02, 5.71], [1.7, 2.53, 9.88], [7.1, 0.46, 11.16], [0.07, 0.24, 0.58], [7.53, 9.22, 0.34], [5.68, 3.82, 10.36], [6.04, 2.85, 3.69], [9.75, 1.92, 13.29], [5.06, 8.69, 8.75], [5.39, 2.24, 13.43], [8.62, 10.97, 6.54], [1.7, 3.86, 1.94], [8.54, 6.89, 10.67], [5.99, 11.2, 3.4], [12.51, 4.0, 4.78], [3.98, 5.6, 4.08], [1.83, 12.49, 3.57], [9.71, 2.54, 7.29], [12.64, 0.29, 8.17], [0.49, 10.46, 0.83], [8.51, 6.35, 7.29], [11.79, 4.18, 12.64], [4.26, 11.45, 5.36], [1.57, 5.02, 12.22], [12.64, 3.55, 1.42]], "S": [[2.78, 5.78, 10.56], [7.54, 2.53, 10.07], [1.93, 4.62, 4.03], [1.57, 2.78, 12.2], [8.99, 13.2, 6.14], [0.95, 0.38, 9.58], [12.21, 10.09, 8.57], [4.49, 13.44, 6.58], [2.61, 9.94, 1.15], [4.19, 1.64, 3.73], [5.19, 12.21, 1.5], [6.81, 12.69, 9.14], [6.2, 5.97, 9.79], [7.59, 9.08, 11.39], [5.46, 4.3, 12.55], [9.63, 4.76, 8.46], [8.99, 8.06, 8.67], [6.7, 3.53, 5.7], [11.05, 1.91, 1.88], [1.01, 8.78, 11.23], [10.35, 2.94, 5.01], [4.14, 10.12, 11.33], [5.48, 10.39, 7.15], [11.6, 2.94, 10.74], [12.24, 2.5, 7.55], [11.06, 8.37, 11.44], [9.84, 6.83, 5.51], [2.74, 8.53, 8.24], [7.04, 7.93, 4.53], [13.15, 11.97, 2.31], [2.33, 0.23, 1.34], [12.96, 5.94, 11.95], [7.76, 1.6, 3.03], [8.17, 11.37, 2.76], [12.89, 8.55, 1.21], [9.61, 4.22, 13.09], [2.18, 5.72, 0.77]], "Se": [[5.55, 4.8, 2.39], [10.52, 13.41, 9.46], [0.42, 11.8, 12.35], [10.6, 10.22, 4.98], [0.86, 11.17, 5.94], [0.88, 1.03, 4.66], [3.11, 3.63, 7.1], [4.67, 0.78, 11.66], [13.45, 7.7, 5.58], [10.19, 11.2, 13.23], [3.44, 7.88, 3.88], [9.32, 7.53, 1.07], [11.75, 5.35, 2.72], [5.62, 7.76, 0.85]]}}, "density": {"method": "The volume that VASP's r²SCAN+rVV10 gave after the learned potential's quench.", "known_error": "It was about 4% under the measured density in 32 chalcogenide glasses and films.", "g_per_cm3": 3.99}, "thermal_conductivity": {"method": "Calculated by the harmonic theory of Allen and Feldman, in r²SCAN+rVV10 without spin, by our plane-wave PAW DFT code. That relaxed the cell's atoms again at its volume, to 0.003 eV/Å, and found its force constants by perturbation theory, at 300 eV and Γ. They were interpolated to 4×4×4 wavevectors, with the long-ranged forces of the Born charges. A mode's diffusivity sums its couplings to the others by the heat flux, and we gave that sum's delta function a Gaussian's standard deviation of 0.52 meV, which is four spacings of the lower half of the modes. The modes have Bose–Einstein statistics, and the structure is frozen at every temperature. Anharmonicity, the long free paths of sound waves, any electrons' heat and a film's interfaces are left out.", "known_error": "It usually reads low, and it failed its check on changes. For about 35 chalcogenide glasses and films at room temperature, it gave a median of about 0.75 of the measured value, and 0.6 to 1.15 for eight in ten. Most bulk selenides read about 0.7, as did Ge₂Sb₂Te₅, the best-measured film, while one laboratory's films and two Te-rich glasses mostly read high. It followed the changes among bulk Ge–Ga–Se glasses, but among like tellurides it did worse than assuming none. Other temperatures are unchecked, and many such glasses soften or crystallise below 600 K.", "at_300_k_w_per_m_k": 0.23, "along_x_y_and_z_at_300_k_w_per_m_k": [0.219, 0.223, 0.248], "by_temperature_w_per_m_k": {"100 K": 0.19, "150 K": 0.211, "200 K": 0.222, "250 K": 0.227, "300 K": 0.23, "400 K": 0.234, "500 K": 0.235, "600 K": 0.236}}, "dielectric_response": {"method": "Perturbation theory in r²SCAN+rVV10 by our DFT code, on one shifted k-point, with the ions' part from the harmonic modes at Γ. One soft mode can dominate that part in a cell.", "known_error": "These weren't checked against measurements, and defect levels in a quenched cell's gap can inflate them. In 99 chalcogenide cells the electronic constant was a median 6% above that of a method in VASP, and the static one 9%. In this cell, the program warned that the k-points may be too few for this response.", "electronic_dielectric_constant": 10.2, "static_dielectric_constant": 22.9, "mean_born_charges_e": {"Ge": 2.17, "S": -2.22, "Se": -1.74}}, "run_times": ["r²SCAN+rVV10 relaxation, perturbation theory with a field and Allen–Feldman sums in our DFT code (100 atoms): 718 s on 16 vCPUs (AMD EPYC)."]}